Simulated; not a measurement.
{"material": "β-AlIn₀.₂₅Ga₀.₇₅O₃/β-Al₀.₇₅In₀.₅Ga₀.₇₅O₃ on β-Ga₂O₃(010)", "family": "junctions of β-Ga₂O₃'s alloys", "design": {"substrate": "beta-Ga2O3", "face": "010", "first": "beta-AlIn0.25Ga0.75O3", "second": "beta-Al0.75In0.5Ga0.75O3"}, "junction": "β-AlIn₀.₂₅Ga₀.₇₅O₃/β-Al₀.₇₅In₀.₅Ga₀.₇₅O₃ on β-Ga₂O₃(010)", "structure": "β-gallia", "substrate": "β-Ga₂O₃", "face": "(010)", "method": {"program": "dft", "version": "0.2.0 for most permittivities and relaxations of superlattices", "settings": "PAW at 520 eV. Each layer is relaxed in r²SCAN as a strained bulk crystal. Its band edges are those of a dielectric-dependent hybrid, which is PBE0 with its share of exact exchange set once to the inverse of the layer's electronic permittivity in r²SCAN. r²SCAN adds the shifts from a finer k-mesh and from spin–orbit coupling. The potentials at the atoms of an r²SCAN superlattice line up the two layers, whose middles are held while the interfaces relax, and the barriers are the mean of its two interfaces'."}, "check_against_measurements": {"summary": "The barrier for electrons was compared with 10 measured junctions of β-(Al,Ga)₂O₃ on β-Ga₂O₃ (Bhuiyan et al., 2020, 2021 and 2023; Wakabayashi et al., 2018), each a valence offset from photoemission plus measured gaps, with up to 52% Al, which was rounded to eighths. Its mean error was 0.07 eV in a value and 0.12 eV in a change between two junctions, but nine of the ten come from one laboratory and are uncertain by 0.15 to 0.2 eV, and four are on (100), which isn't offered here since its calculated value depends by up to 0.2 eV on where the alloy's cell is cut. The barrier for holes, on which the type of alignment rests, failed its check, and the face's effect, alloys with In or more Al, other substrates and the gaps are unchecked.", "properties": {"barrier for electrons": {"bar": "met", "least_change_taken_as_resolved": "0.2 eV"}}, "failed": {"barrier for holes": "an error in a change of 0.133 eV, against a bar of 0.06 and 0.125 for predicting no change"}}, "warnings": "An alloy is one small ordered cell, the interfaces are undoped, and the atoms don't vibrate. Whether a layer could be grown, or would relax its strain, separate or take another structure, is untested.", "definitions": "The barrier for electrons is the second layer's conduction edge less the first's, and that for holes is the first's valence edge less the second's. Of the four methods, the last is the result, and the only one that the check against measurements speaks of. The substrate only sets the lattice in the plane. Strain is positive under tension, against a lattice that in an alloy is interpolated linearly between calculated ones.", "barriers_from_the_first_layer_into_the_second_eV": {"r²SCAN": {"electrons": -0.607, "holes": 0.001}, "HSE06": {"electrons": -0.613, "holes": -0.031}, "dielectric-dependent hybrid": {"electrons": -0.661, "holes": -0.113}, "that hybrid with spin–orbit coupling": {"electrons": -0.661, "holes": -0.112}}, "calculated_alignment": "straddling (type I)", "layers": [{"material": "β-AlIn₀.₂₅Ga₀.₇₅O₃", "is_an_ordered_model_of_an_alloy": true, "strains_along_the_cell_vectors_in_the_plane_percent": [0.73, 0.34], "principal_strains_in_the_plane_percent": [0.07, 0.84], "strain_along_the_growth_percent": -0.52, "mean_bonds_A": {"In–O": 2.131, "Al–O": 1.952, "Ga–O in tetrahedra": 1.841, "Al–O in tetrahedra": 1.796}, "electronic_permittivity_r2scan": 3.4, "share_of_exact_exchange": 0.294, "orbitals_of_the_edges_r2scan": {"valence": {"O 2p": 0.98, "Al 3p": 0.007}, "conduction": {"O 2s": 0.285, "O 2p": 0.092, "In 5s": 0.166, "Al 3s": 0.137, "Al 3p": 0.008, "Ga 4s": 0.296, "Ga 4p": 0.013}}, "gap_eV": {"r²SCAN": 3.441, "HSE06": 4.546, "dielectric-dependent hybrid": 5.732, "that hybrid with spin–orbit coupling": 5.733}, "structure_before_relaxing_A": {"symbols": ["O", "O", "O", "O", "O", "O", "O", "O", "O", "O", "O", "O", "In", "Al", "Al", "Al", "Ga", "Al", "Ga", "Ga"], "cell": [[5.809, 0.0, 0.0], [-2.925066, 11.899769, 0.0], [0.0, 0.0, 3.012804]], "positions": [[0.156354, 1.963462, 0.0], [2.764431, 2.05866, 0.0], [0.04208, 5.902285, 0.0], [2.841854, 5.997484, 0.0], [0.119503, 9.841109, 0.0], [2.72758, 9.936307, 0.0], [4.304387, 0.047599, 1.506402], [1.582036, 3.891225, 1.506402], [4.190113, 3.986423, 1.506402], [-1.306179, 7.913346, 1.506402], [1.301898, 8.008545, 1.506402], [-1.420453, 11.85217, 1.506402], [2.990452, 4.045922, 0.0], [-0.106518, 7.853848, 0.0], [1.356015, 1.903963, 1.506402], [1.527919, 9.995806, 1.506402], [4.354899, 1.070979, 0.0], [-1.470965, 10.82879, 0.0], [-0.008432, 4.878905, 1.506402], [2.892366, 7.020864, 1.506402]]}, "structure_after_relaxing_A": {"symbols": ["O", "O", "O", "O", "O", "O", "O", "O", "O", "O", "O", "O", "In", "Al", "Al", "Al", "Ga", "Al", "Ga", "Ga"], "cell": [[5.809, 0.0, 0.0], [-2.925066, 11.899769, 0.0], [0.0, 0.0, 3.005435]], "positions": [[0.178785, 1.755214, -0.0], [2.671347, 1.874483, 0.0], [0.100165, 6.05882, -0.0], [2.87577, 6.191707, -0.0], [0.088729, 9.864299, 0.0], [2.702485, 9.982857, 0.0], [4.273405, -0.05353, 1.502718], [1.440109, 3.761839, 1.502718], [4.373211, 3.946846, 1.502718], [-1.20286, 7.980113, 1.502718], [1.291338, 8.136985, 1.502718], [-1.465114, 11.731685, 1.502718], [2.954364, 4.066224, 0.0], [-0.051966, 7.949889, -0.0], [1.311528, 1.721195, 1.502718], [1.49962, 10.028781, 1.502718], [4.322254, 0.987859, 0.0], [-1.497701, 10.780213, 0.0], [0.039388, 4.991616, 1.502718], [2.934486, 7.240595, 1.502718]]}}, {"material": "β-Al₀.₇₅In₀.₅Ga₀.₇₅O₃", "is_an_ordered_model_of_an_alloy": true, "strains_along_the_cell_vectors_in_the_plane_percent": [-0.58, -1.57], "principal_strains_in_the_plane_percent": [-2.19, -0.32], "strain_along_the_growth_percent": 1.06, "mean_bonds_A": {"In–O": 2.129, "Al–O": 1.969, "Al–O in tetrahedra": 1.795, "Ga–O in tetrahedra": 1.834}, "electronic_permittivity_r2scan": 3.53, "share_of_exact_exchange": 0.284, "orbitals_of_the_edges_r2scan": {"valence": {"O 2p": 0.988, "Ga 3d": 0.006}, "conduction": {"O 2s": 0.274, "O 2p": 0.111, "In 5s": 0.217, "In 5p": 0.017, "Al 3s": 0.091, "Al 3p": 0.006, "Ga 4s": 0.274, "Ga 4p": 0.01}}, "gap_eV": {"r²SCAN": 2.834, "HSE06": 3.902, "dielectric-dependent hybrid": 4.958, "that hybrid with spin–orbit coupling": 4.96}, "structure_before_relaxing_A": {"symbols": ["O", "O", "O", "O", "O", "O", "O", "O", "O", "O", "O", "O", "In", "In", "Al", "Al", "Al", "Ga", "Ga", "Ga"], "cell": [[5.809, 0.0, 0.0], [-2.925066, 11.899769, 0.0], [0.0, 0.0, 3.107559]], "positions": [[0.156354, 1.963462, 0.0], [2.764431, 2.05866, 0.0], [0.04208, 5.902285, 0.0], [2.841854, 5.997484, 0.0], [0.119503, 9.841109, 0.0], [2.72758, 9.936307, 0.0], [4.304387, 0.047599, 1.553779], [1.582036, 3.891225, 1.553779], [4.190113, 3.986423, 1.553779], [-1.306179, 7.913346, 1.553779], [1.301898, 8.008545, 1.553779], [-1.420453, 11.85217, 1.553779], [2.990452, 4.045922, 0.0], [-0.106518, 7.853848, 0.0], [1.356015, 1.903963, 1.553779], [1.527919, 9.995806, 1.553779], [4.354899, 1.070979, 0.0], [-1.470965, 10.82879, 0.0], [-0.008432, 4.878905, 1.553779], [2.892366, 7.020864, 1.553779]]}, "structure_after_relaxing_A": {"symbols": ["O", "O", "O", "O", "O", "O", "O", "O", "O", "O", "O", "O", "In", "In", "Al", "Al", "Al", "Ga", "Ga", "Ga"], "cell": [[5.809, 0.0, 0.0], [-2.925066, 11.899769, 0.0], [0.0, 0.0, 3.116755]], "positions": [[0.145768, 1.763473, 0.0], [2.730091, 1.828496, 0.0], [0.08086, 5.777494, -0.0], [2.831987, 6.11677, 0.0], [0.20731, 10.056605, -0.0], [2.676841, 10.110533, 0.0], [4.335974, 0.114774, 1.558378], [1.464657, 3.661762, 1.558378], [4.296763, 3.858793, 1.558378], [-1.407776, 8.064167, 1.558378], [1.417323, 8.223108, 1.558378], [-1.449394, 11.843774, 1.558378], [2.943137, 3.968945, 0.0], [-0.047449, 7.909539, -0.0], [1.278497, 1.741991, 1.558378], [1.56791, 10.180794, 1.558378], [4.339036, 0.994394, 0.0], [-1.466101, 10.881719, -0.0], [0.01287, 4.787979, 1.558378], [2.881037, 7.112582, 1.558378]]}}], "superlattice": {"thicknesses_A": {"β-Al₀.₇₅In₀.₅Ga₀.₇₅O₃": 10.9, "β-AlIn₀.₂₅Ga₀.₇₅O₃": 10.5}, "atoms_held": [2, 5, 9, 12, 16, 19, 22, 25, 29, 32, 36, 39, 44, 47, 50, 53, 58, 61, 64, 67, 71, 74, 78, 81, 85, 88, 93, 96, 100, 103, 107, 110, 113, 116, 121, 124, 127, 130, 135, 138], "structure_before_relaxing_A": {"symbols": ["O", "O", "O", "O", "O", "O", "O", "O", "O", "O", "O", "O", "O", "O", "O", "O", "O", "O", "O", "O", "O", "O", "O", "O", "O", "O", "O", "O", "O", "O", "O", "O", "O", "O", "O", "O", "O", "O", "O", "O", "O", "O", "In", "In", "In", "In", "In", "In", "In", "Al", "Al", "Al", "Al", "Al", "Al", "Al", "Al", "Al", "Al", "Al", "Ga", "Ga", "Ga", "Ga", "Ga", "Ga", "Ga", "Ga", "Ga", "Ga", "O", "O", "O", "O", "O", "O", "O", "O", "O", "O", "O", "O", "O", "O", "O", "O", "O", "O", "O", "O", "O", "O", "O", "O", "O", "O", "O", "O", "O", "O", "O", "O", "O", "O", "O", "O", "O", "O", "O", "O", "O", "O", "In", "In", "In", "Al", "Al", "Al", "Al", "Al", "Al", "Al", "Al", "Al", "Al", "Al", "Ga", "Ga", "Ga", "Al", "Al", "Al", "Al", "Ga", "Ga", "Ga", "Ga", "Ga", "Ga", "Ga"], "cell": [[5.809, 0.0, 0.0], [-2.925066, 11.899769, 0.0], [0.0, 0.0, 21.427665]], "positions": [[0.145768, 1.763473, -0.0], [0.145768, 1.763473, 3.116755], [0.145768, 1.763473, 6.23351], [0.145768, 1.763473, 9.350265], [2.730091, 1.828496, 3.116755], [2.730091, 1.828496, 6.23351], [2.730091, 1.828496, 9.350265], [0.08086, 5.777494, -0.0], [0.08086, 5.777494, 3.116755], [0.08086, 5.777494, 6.23351], [0.08086, 5.777494, 9.350265], [2.831987, 6.11677, 3.116755], [2.831987, 6.11677, 6.23351], [2.831987, 6.11677, 9.350265], [0.20731, 10.056605, -0.0], [0.20731, 10.056605, 3.116755], [0.20731, 10.056605, 6.23351], [0.20731, 10.056605, 9.350265], [2.676841, 10.110533, 3.116755], [2.676841, 10.110533, 6.23351], [2.676841, 10.110533, 9.350265], [4.335974, 0.114774, 1.558378], [4.335974, 0.114774, 4.675133], [4.335974, 0.114774, 7.791888], [1.464657, 3.661762, 1.558378], [1.464657, 3.661762, 4.675133], [1.464657, 3.661762, 7.791888], [1.464657, 3.661762, 10.908643], [4.296763, 3.858793, 1.558378], [4.296763, 3.858793, 4.675133], [4.296763, 3.858793, 7.791888], [-1.407776, 8.064167, 1.558378], [-1.407776, 8.064167, 4.675133], [-1.407776, 8.064167, 7.791888], [-1.407776, 8.064167, 10.908643], [1.417323, 8.223108, 1.558378], [1.417323, 8.223108, 4.675133], [1.417323, 8.223108, 7.791888], [-1.449394, 11.843774, 1.558378], [-1.449394, 11.843774, 4.675133], [-1.449394, 11.843774, 7.791888], [-1.449394, 11.843774, 10.908643], [2.943137, 3.968945, -0.0], [2.943137, 3.968945, 3.116755], [2.943137, 3.968945, 6.23351], [2.943137, 3.968945, 9.350265], [-0.047449, 7.909539, 3.116755], [-0.047449, 7.909539, 6.23351], [-0.047449, 7.909539, 9.350265], [1.278497, 1.741991, 1.558378], [1.278497, 1.741991, 4.675133], [1.278497, 1.741991, 7.791888], [1.56791, 10.180794, 1.558378], [1.56791, 10.180794, 4.675133], [1.56791, 10.180794, 7.791888], [1.56791, 10.180794, 10.908643], [4.339036, 0.994394, -0.0], [4.339036, 0.994394, 3.116755], [4.339036, 0.994394, 6.23351], [4.339036, 0.994394, 9.350265], [-1.466101, 10.881719, 3.116755], [-1.466101, 10.881719, 6.23351], [-1.466101, 10.881719, 9.350265], [0.01287, 4.787979, 1.558378], [0.01287, 4.787979, 4.675133], [0.01287, 4.787979, 7.791888], [2.881037, 7.112582, 1.558378], [2.881037, 7.112582, 4.675133], [2.881037, 7.112582, 7.791888], [2.881037, 7.112582, 10.908643], [0.178785, 1.755214, 12.41136], [0.178785, 1.755214, 15.416795], [0.178785, 1.755214, 18.42223], [2.671347, 1.874483, 12.41136], [2.671347, 1.874483, 15.416795], [2.671347, 1.874483, 18.42223], [2.671347, 1.874483, -0.0], [0.100165, 6.05882, 12.41136], [0.100165, 6.05882, 15.416795], [0.100165, 6.05882, 18.42223], [2.87577, 6.191707, 12.41136], [2.87577, 6.191707, 15.416795], [2.87577, 6.191707, 18.42223], [2.87577, 6.191707, -0.0], [0.088729, 9.864299, 12.41136], [0.088729, 9.864299, 15.416795], [0.088729, 9.864299, 18.42223], [2.702485, 9.982857, 12.41136], [2.702485, 9.982857, 15.416795], [2.702485, 9.982857, 18.42223], [2.702485, 9.982857, -0.0], [1.348339, 11.846239, 10.908643], [1.348339, 11.846239, 13.914078], [1.348339, 11.846239, 16.919513], [1.348339, 11.846239, 19.924948], [1.440109, 3.761839, 13.914078], [1.440109, 3.761839, 16.919513], [1.440109, 3.761839, 19.924948], [4.373211, 3.946846, 10.908643], [4.373211, 3.946846, 13.914078], [4.373211, 3.946846, 16.919513], [4.373211, 3.946846, 19.924948], [-1.20286, 7.980113, 13.914078], [-1.20286, 7.980113, 16.919513], [-1.20286, 7.980113, 19.924948], [1.291338, 8.136985, 10.908643], [1.291338, 8.136985, 13.914078], [1.291338, 8.136985, 16.919513], [1.291338, 8.136985, 19.924948], [-1.465114, 11.731685, 13.914078], [-1.465114, 11.731685, 16.919513], [-1.465114, 11.731685, 19.924948], [2.954364, 4.066224, 12.41136], [2.954364, 4.066224, 15.416795], [2.954364, 4.066224, 18.42223], [-0.051966, 7.949889, 12.41136], [-0.051966, 7.949889, 15.416795], [-0.051966, 7.949889, 18.42223], [-0.051966, 7.949889, -0.0], [1.311528, 1.721195, 10.908643], [1.311528, 1.721195, 13.914078], [1.311528, 1.721195, 16.919513], [1.311528, 1.721195, 19.924948], [1.49962, 10.028781, 13.914078], [1.49962, 10.028781, 16.919513], [1.49962, 10.028781, 19.924948], [4.322254, 0.987859, 12.41136], [4.322254, 0.987859, 15.416795], [4.322254, 0.987859, 18.42223], [-1.497701, 10.780213, 12.41136], [-1.497701, 10.780213, 15.416795], [-1.497701, 10.780213, 18.42223], [-1.497701, 10.780213, -0.0], [0.039388, 4.991616, 10.908643], [0.039388, 4.991616, 13.914078], [0.039388, 4.991616, 16.919513], [0.039388, 4.991616, 19.924948], [2.934486, 7.240595, 13.914078], [2.934486, 7.240595, 16.919513], [2.934486, 7.240595, 19.924948]]}, "structure_after_relaxing_A": {"symbols": ["O", "O", "O", "O", "O", "O", "O", "O", "O", "O", "O", "O", "O", "O", "O", "O", "O", "O", "O", "O", "O", "O", "O", "O", "O", "O", "O", "O", "O", "O", "O", "O", "O", "O", "O", "O", "O", "O", "O", "O", "O", "O", "In", "In", "In", "In", "In", "In", "In", "Al", "Al", "Al", "Al", "Al", "Al", "Al", "Al", "Al", "Al", "Al", "Ga", "Ga", "Ga", "Ga", "Ga", "Ga", "Ga", "Ga", "Ga", "Ga", "O", "O", "O", "O", "O", "O", "O", "O", "O", "O", "O", "O", "O", "O", "O", "O", "O", "O", "O", "O", "O", "O", "O", "O", "O", "O", "O", "O", "O", "O", "O", "O", "O", "O", "O", "O", "O", "O", "O", "O", "O", "O", "In", "In", "In", "Al", "Al", "Al", "Al", "Al", "Al", "Al", "Al", "Al", "Al", "Al", "Ga", "Ga", "Ga", "Al", "Al", "Al", "Al", "Ga", "Ga", "Ga", "Ga", "Ga", "Ga", "Ga"], "cell": [[5.809, 0.0, 0.0], [-2.925066, 11.899769, 0.0], [0.0, 0.0, 21.427665]], "positions": [[0.145333, 1.739624, 0.038883], [0.156143, 1.72905, 3.110839], [0.145768, 1.763473, 6.23351], [0.152125, 1.739706, 9.336445], [2.73418, 1.83662, 3.083017], [2.730091, 1.828496, 6.23351], [2.732423, 1.840005, 9.373354], [0.104845, 6.034972, 0.068644], [0.12349, 5.804332, 3.148407], [0.08086, 5.777494, 6.23351], [0.116664, 5.799071, 9.303716], [2.883474, 6.177151, 3.079723], [2.831987, 6.11677, 6.23351], [2.883038, 6.180491, 9.368723], [0.095326, 9.901424, 0.017689], [0.200201, 10.045366, 3.113458], [0.20731, 10.056605, 6.23351], [0.198013, 10.025925, 9.338428], [2.683472, 10.071522, 3.104043], [2.676841, 10.110533, 6.23351], [2.688069, 10.032345, 9.34531], [4.31499, 0.069419, 1.58157], [4.335974, 0.114774, 4.675133], [4.334609, 0.098421, 7.77938], [1.457573, 3.698676, 1.565346], [1.464657, 3.661762, 4.675133], [1.469068, 3.656755, 7.789701], [1.456549, 3.71077, 10.86993], [4.344203, 3.919385, 1.577414], [4.296763, 3.858793, 4.675133], [4.297331, 3.844642, 7.791733], [-1.28964, 8.011526, 1.359649], [-1.407776, 8.064167, 4.675133], [-1.403457, 8.076137, 7.802305], [-1.302718, 8.02088, 11.092253], [1.351638, 8.193366, 1.429854], [1.417323, 8.223108, 4.675133], [1.398834, 8.215291, 7.802478], [-1.442699, 11.795726, 1.490955], [-1.449394, 11.843774, 4.675133], [-1.447337, 11.838455, 7.802554], [-1.450086, 11.793628, 10.951956], [2.972788, 4.010678, 0.031506], [2.946497, 4.009182, 3.106399], [2.943137, 3.968945, 6.23351], [2.945406, 4.016952, 9.346891], [-0.070997, 7.91232, 3.066079], [-0.047449, 7.909539, 6.23351], [-0.079038, 7.897713, 9.398968], [1.294855, 1.733374, 1.568796], [1.278497, 1.741991, 4.675133], [1.278809, 1.741034, 7.784915], [1.543243, 10.125727, 1.554881], [1.56791, 10.180794, 4.675133], [1.557721, 10.153893, 7.786287], [1.539237, 10.105775, 10.882587], [4.338083, 0.983087, 0.061594], [4.336683, 0.98659, 3.117867], [4.339036, 0.994394, 6.23351], [4.335754, 0.994543, 9.313939], [-1.473308, 10.892649, 3.096668], [-1.466101, 10.881719, 6.23351], [-1.476332, 10.867808, 9.361005], [0.041315, 4.902439, 1.538086], [0.01287, 4.787979, 4.675133], [0.012342, 4.782117, 7.780931], [2.908859, 7.183483, 1.511516], [2.881037, 7.112582, 4.675133], [2.878081, 7.134006, 7.786499], [2.90362, 7.185623, 10.929918], [0.182787, 1.782093, 12.395559], [0.178785, 1.755214, 15.416795], [0.181471, 1.748303, 18.435397], [2.678958, 1.869462, 12.421812], [2.671347, 1.874483, 15.416795], [2.676794, 1.874317, 18.425833], [2.736942, 1.846298, 0.010642], [0.092649, 6.036733, 12.368151], [0.100165, 6.05882, 15.416795], [0.113444, 6.057381, 18.434279], [2.844845, 6.137613, 12.426883], [2.87577, 6.191707, 15.416795], [2.876372, 6.190037, 18.425629], [2.851245, 6.135823, 0.009371], [0.093663, 9.900233, 12.419311], [0.088729, 9.864299, 15.416795], [0.08735, 9.872492, 18.438429], [2.695485, 10.059318, 12.40238], [2.702485, 9.982857, 15.416795], [2.692749, 10.010689, 18.443569], [2.699995, 10.067082, 0.037282], [1.388872, 11.930354, 10.805463], [1.351301, 11.868373, 13.89682], [1.348339, 11.846239, 16.919513], [1.358657, 11.90089, 20.014659], [1.440453, 3.764486, 13.909668], [1.440109, 3.761839, 16.919513], [1.445004, 3.750484, 19.957919], [4.340956, 3.907578, 10.873965], [4.376969, 3.958345, 13.912897], [4.373211, 3.946846, 16.919513], [4.38043, 3.971915, 19.942034], [-1.202981, 7.968775, 13.935465], [-1.20286, 7.980113, 16.919513], [-1.194825, 7.96067, 19.918941], [1.343058, 8.182691, 11.023588], [1.297327, 8.142495, 13.911946], [1.291338, 8.136985, 16.919513], [1.30677, 8.149814, 19.946817], [-1.465389, 11.741694, 13.926925], [-1.465114, 11.731685, 16.919513], [-1.456748, 11.744003, 19.930407], [2.959743, 4.022313, 12.406772], [2.954364, 4.066224, 15.416795], [2.958866, 4.055455, 18.434604], [-0.041378, 7.971665, 12.464262], [-0.051966, 7.949889, 15.416795], [-0.048594, 7.954473, 18.419878], [-0.035393, 7.972204, -0.028044], [1.307003, 1.736104, 10.862018], [1.31078, 1.72314, 13.908458], [1.311528, 1.721195, 16.919513], [1.305063, 1.721204, 19.958868], [1.502443, 10.055093, 13.903824], [1.49962, 10.028781, 16.919513], [1.503632, 10.069902, 19.959418], [4.334295, 0.994484, 12.370737], [4.322254, 0.987859, 15.416795], [4.323661, 0.974344, 18.451422], [-1.4898, 10.806515, 12.420626], [-1.497701, 10.780213, 15.416795], [-1.499379, 10.795029, 18.42922], [-1.485781, 10.81284, 0.015067], [0.033381, 4.893998, 10.908212], [0.044741, 4.997348, 13.905218], [0.039388, 4.991616, 16.919513], [0.055738, 5.001993, 19.951431], [2.935327, 7.223, 13.908181], [2.934486, 7.240595, 16.919513], [2.939836, 7.215273, 19.944919]]}}, "run_times": ["r²SCAN relaxation of a strained layer in the DFT code, 2 runs (20 atoms): 32 to 46 s each on 16 vCPUs (AMD EPYC).", "r²SCAN bands and permittivity of a strained layer in the DFT code, 2 runs (20 atoms): 92 to 107 s each on 16 vCPUs (AMD EPYC).", "r²SCAN, HSE06, dielectric-dependent hybrid and spin–orbit levels of a strained layer in the DFT code, 2 runs (20 atoms): 70 to 115 s each on 16 vCPUs (AMD EPYC, Intel Xeon).", "r²SCAN relaxation of the superlattice (140 atoms): 125 s on 16 vCPUs (AMD EPYC)."]}